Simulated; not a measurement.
{"material": "VCoSi on 3C-SiC(110)", "family": "contacts to silicon carbide", "design": {"semiconductor": "3C-SiC", "face": "(110)", "contact": "VCoSi"}, "name": "VCoSi on 3C-SiC(110)", "semiconductor": "3C-SiC", "semiconductor_face": "(110)", "contact": "VCoSi", "contact_structure": "relaxed from COD 8102916", "contact_space_group": "Pnma", "spin": "none, so any magnetic order is left out", "terminating_element": null, "segregated_element": null, "method": "Periodic cells of alternating semiconductor and contact, each with two interfaces and its own orientation of the contact, which takes the strain. The learned potential PET-MAD chose each cell's endings and arrangement. Our DFT code then relaxed all but the semiconductor's middle in r²SCAN (PAW, 480 eV). A barrier joins r²SCAN's Fermi level to the bulk's HSE06 band edges through the electrostatic potential in that middle, with spin–orbit coupling in the valence edge. It and the interface energy are means of the cell's two interfaces. The interface energy is against the bulk semiconductor and the strained contact, whose strain energy is the learned potential's, at the chemical potentials given, which are in the middle of any range that is left free, and against the pure element for any added atoms. That with no reservoir has each cell at the potentials that favour it least, of those that the two crystals allow. A relaxation has settled once its forces are under 0.12 eV/Å and the next step promises under 0.03 eV, or once they are under 0.35 eV/Å and two steps have gained under 0.03 eV.", "check_against_measurements": {"summary": "This method failed its comparison with measurements on such contacts. Against 8 published barriers of cleanly laid or reacted contacts on bare 6H-SiC, it was 0.39 eV off (root mean square), and 0.18 eV too high on average. Seven more, on oxygen-covered 3C-SiC, were 0.71 eV too low. Over all 15, the difference between two contacts was 0.51 eV off, which is worse than the 0.41 eV of predicting none, and had the right sign in only 12 of 23 pairs that differ by 0.2 eV or more. Most compounds, and interface energies, are unchecked. The calculated gaps are 0.11 to 0.14 eV under the measured ones in Hara's thesis (Kyoto University). So these values are this method's, and aren't known to be a real contact's.", "properties": {}}, "notes": ["with one cell, the barrier is that of the arrangement found, and another search could give a different one", "every interface is clean and at 0 K; the search lets the outer 3 to 4 Å of each crystal mix, which for a reactive metal can take up most or all of the contact, as that may be only 11 Å thick", "the search is short and can miss the lowest arrangement, and the barriers have no image lowering or band bending", "the k-mesh is shifted to leave out the zone's centre, so states at a band's very edge aren't sampled; a negative barrier means that the Fermi level lies in the band, and its size is rough", "VASP supplied the band edges' small steps from the k-mesh to the true extrema, and the spin–orbit shift"], "electron_barrier_eV": 0.38, "hole_barrier_eV": 1.84, "hse06_band_gap_eV": 2.22, "interface_energy_J_per_m2": 3.08, "interface_energy_with_no_reservoir_J_per_m2": 3.51, "values_are": "means over the cells", "cells_without_a_result": 0, "barrier_standard_error_eV": 0.27, "barrier_standard_error_is": "from the 0.27 eV by which such a contact's cells usually scatter", "chemical_potentials_against_the_elements_eV": {"Si": -0.36, "C": -0.36, "V": -0.65, "Co": -0.65}, "cells": [{"contact_face": "(100)", "contact_strains_percent": [-0.8, -5.4], "area_angstrom2": 67.0, "formula": "C77Co29Si105V24", "electron_barrier_eV": 0.38, "hole_barrier_eV": 1.84, "interface_energy_J_per_m2": 3.08, "rough_electron_barriers_at_the_semiconductors_upper_and_lower_faces_from_the_field_in_its_middle_eV": [0.31, 0.45], "k_mesh": [4, 4, 1], "largest_force_eV_per_angstrom": 0.116, "relaxation_settled": true, "thickest_mixed_layer_angstrom": 0.0, "contact_atoms": 83, "contact_atoms_over_3.6_angstrom_from_the_semiconductors": 52, "structure_from_the_learned_potential": {"lattice_angstrom": [[-6.157, 4.354, 0.0], [-3.079, -8.707, 0.0], [-0.005, -5.076, 37.962]], "species": ["Co", "Co", "Co", "V", "V", "V", "V", "V", "V", "Co", "Co", "Si", "Co", "Si", "Si", "Co", "Co", "Si", "Si", "Co", "C", "Si", "C", "Si", "Si", "C", "C", "C", "Si", "Si", "Si", "C", "Si", "C", "Si", "C", "Si", "Si", "C", "C", "C", "Si", "C", "Si", "C", "C", "C", "Si", "Si", "Si", "C", "Si", "Si", "C", "Si", "C", "Si", "C", "Si", "C", "Si", "C", "Si", "C", "Si", "C", "Si", "C", "Si", "C", "Si", "C", "Si", "C", "Si", "C", "Si", "C", "Si", "C", "Si", "C", "Si", "C", "Si", "C", "Si", "C", "Si", "C", "Si", "C", "Si", "C", "Si", "C", "Si", "C", "Si", "C", "Si", "C", "Si", "C", "Si", "C", "Si", "C", "Si", "C", "Si", "C", "Si", "C", "Si", "C", "Si", "C", "Si", "C", "Si", "C", "Si", "C", "Si", "C", "Si", "C", "Si", "C", "Si", "C", "Si", "Si", "Si", "C", "Si", "C", "C", "C", "Si", "C", "C", "Si", "Si", "Si", "Si", "C", "C", "C", "C", "Si", "Si", "C", "C", "Si", "C", "Si", "C", "Si", "C", "Si", "C", "Si", "Si", "C", "Si", "C", "C", "Si", "Si", "C", "Si", "C", "Co", "Si", "Si", "Co", "Si", "Si", "Co", "Si", "Co", "Co", "V", "V", "V", "V", "V", "V", "Co", "Co", "Co", "Si", "Si", "Si", "Si", "Si", "Si", "Co", "Co", "Co", "V", "V", "V", "V", "V", "V", "Co", "Co", "Co", "Si", "Si", "Si", "Si", "Si", "Si", "Co", "Co", "Co", "V", "V", "V", "V", "V", "V", "Co", "Co", "Co", "Si", "Si", "Si", "Si", "Si", "Si"], "cartesian_positions_angstrom": [[-4.987, -4.0, -14.602], [-4.917, 3.186, -14.519], [-1.837, -2.565, -14.526], [-3.007, -0.294, -13.961], [-3.038, -7.499, -13.758], [-6.128, -1.779, -13.723], [-5.697, 1.152, -13.627], [-5.73, -6.363, -13.492], [-2.545, -4.813, -13.449], [-3.647, -2.436, -12.972], [-6.991, -4.1, -12.917], [-4.772, -4.215, -12.449], [-6.29, 3.369, -12.415], [-1.579, -2.689, -11.994], [-1.7, 0.554, -11.964], [-6.632, -0.529, -11.959], [-4.046, 0.007, -11.909], [-7.954, -2.341, -11.638], [-4.552, 2.279, -11.619], [-4.056, -6.07, -11.548], [-6.055, -5.353, -11.524], [-4.953, -1.975, -11.296], [-1.61, -3.39, -10.161], [-6.136, 4.277, -10.121], [-3.205, -4.444, -10.069], [-4.548, -7.602, -10.041], [-4.606, 1.16, -10.013], [-7.727, -3.291, -9.979], [-6.189, -4.342, -9.952], [-3.068, 0.089, -9.913], [-6.114, 0.036, -9.909], [-4.702, -3.215, -9.897], [-1.542, -2.226, -8.563], [-6.168, 3.22, -8.534], [-4.6, -6.519, -8.498], [-3.066, -1.103, -8.488], [-7.721, -2.173, -8.472], [-4.6, 2.196, -8.454], [-3.088, -5.43, -8.453], [-6.149, -5.445, -8.447], [-6.162, -1.08, -8.422], [-4.631, -2.16, -8.398], [-1.546, -3.258, -6.964], [-3.086, -8.721, -6.967], [-4.614, -7.622, -6.953], [-7.702, -3.273, -6.936], [-4.613, 1.084, -6.934], [-3.08, -4.349, -6.924], [-3.064, 0.001, -6.924], [-6.155, -4.351, -6.911], [-4.616, -3.26, -6.892], [-6.164, 0.014, -6.904], [-4.62, -2.17, -5.369], [-6.155, -5.446, -5.385], [-4.615, 2.178, -5.387], [-6.163, -1.087, -5.381], [-1.54, -2.175, -5.402], [-3.077, -5.442, -5.389], [-4.613, -6.534, -5.395], [-3.078, -1.086, -5.391], [-7.702, -2.182, -5.389], [-6.157, 3.265, -5.408], [-3.079, 0.0, -3.848], [-4.618, -3.265, -3.848], [-6.157, -4.354, -3.848], [-4.618, 1.088, -3.848], [0.0, 0.0, -3.848], [-1.539, -3.265, -3.848], [-3.079, -4.354, -3.848], [-1.539, 1.088, -3.848], [-6.157, 0.0, -3.848], [-7.696, -3.265, -3.848], [-4.618, -6.531, -2.309], [-3.079, -1.088, -2.309], [-4.618, -2.177, -2.309], [-6.157, -5.442, -2.309], [-7.696, -2.177, -2.309], [-6.157, 3.265, -2.309], [-1.539, -2.177, -2.309], [-3.079, -5.442, -2.309], [-4.618, 2.177, -2.309], [-6.157, -1.088, -2.309], [-3.079, -4.354, -0.77], [-1.539, 1.088, -0.77], [-3.079, 0.0, -0.77], [-4.618, -3.265, -0.77], [-6.157, 0.0, -0.77], [-7.696, -3.265, -0.77], [0.0, 0.0, -0.77], [-1.539, -3.265, -0.77], [-6.157, -4.354, -0.77], [-4.618, 1.088, -0.77], [-1.539, -2.177, 0.77], [-3.079, -5.442, 0.77], [-4.618, -6.531, 0.77], [-3.079, -1.088, 0.77], [-4.618, 2.177, 0.77], [-6.157, -1.088, 0.77], [-7.696, -2.177, 0.77], [-6.157, 3.265, 0.77], [-4.618, -2.177, 0.77], [-6.157, -5.442, 0.77], [0.0, 0.0, 2.309], [-1.539, -3.265, 2.309], [-3.079, -4.354, 2.309], [-1.539, 1.088, 2.309], [-6.157, -4.354, 2.309], [-4.618, 1.088, 2.309], [-6.157, 0.0, 2.309], [-7.696, -3.265, 2.309], [-3.079, 0.0, 2.309], [-4.618, -3.265, 2.309], [-7.696, -2.177, 3.848], [-6.157, 3.265, 3.848], [-1.539, -2.177, 3.848], [-3.079, -5.442, 3.848], [-4.618, -2.177, 3.848], [-6.157, -5.442, 3.848], [-4.618, 2.177, 3.848], [-6.157, -1.088, 3.848], [-4.618, -6.531, 3.848], [-3.079, -1.088, 3.848], [-6.157, -0.0, 5.388], [-7.694, -3.267, 5.394], [0.002, 0.002, 5.386], [-1.54, -3.266, 5.38], [-3.082, 0.001, 5.388], [-4.618, -3.268, 5.391], [-6.156, -4.358, 5.397], [-4.619, 1.092, 5.399], [-3.078, -4.356, 5.384], [-1.541, 1.087, 5.39], [-1.543, -2.172, 6.907], [-4.615, -6.534, 6.929], [-4.622, -2.182, 6.931], [-3.076, -5.45, 6.92], [-7.691, -2.182, 6.936], [-6.156, -1.09, 6.928], [-6.156, 3.264, 6.926], [-3.085, -1.087, 6.93], [-4.618, 2.178, 6.947], [-6.155, -5.447, 6.952], [-1.542, -3.262, 8.43], [-3.078, -4.358, 8.446], [-9.222, -4.358, 8.458], [-6.16, 0.004, 8.462], [-3.087, 0.013, 8.463], [-4.613, -7.631, 8.474], [-4.62, -3.272, 8.478], [-7.69, -3.274, 8.49], [-4.625, 1.094, 8.504], [-6.159, -4.371, 8.508], [-1.556, -2.163, 9.938], [-3.078, -5.466, 9.976], [-6.165, -1.079, 9.99], [-4.611, -6.532, 9.997], [-3.084, -1.069, 10.002], [-4.636, -2.17, 10.01], [-6.143, 3.245, 10.017], [-7.676, -2.17, 10.03], [-6.162, -5.49, 10.073], [-4.619, 2.124, 10.099], [-1.626, -3.234, 11.426], [-3.067, -8.622, 11.429], [-3.103, -4.363, 11.468], [-4.627, -3.282, 11.518], [-3.04, -0.002, 11.566], [-7.62, -3.26, 11.571], [-4.617, -7.559, 11.571], [-6.266, -0.082, 11.602], [-6.121, -4.43, 11.656], [-4.665, 0.969, 11.691], [-2.002, -1.986, 12.8], [-2.948, -5.382, 13.035], [-7.07, -1.714, 13.069], [-4.546, -6.424, 13.15], [-4.793, -2.353, 13.201], [-1.049, -0.039, 13.372], [-4.733, 1.785, 13.456], [-7.845, -3.797, 13.481], [-6.296, -5.349, 13.921], [-1.672, -4.227, 13.946], [-3.907, -4.136, 14.403], [-6.772, 1.96, 14.428], [-5.629, -0.482, 14.949], [-2.648, -6.376, 14.987], [-2.587, 1.111, 15.136], [-3.116, -1.736, 15.123], [-6.103, -3.143, 15.268], [-6.099, 4.063, 15.439], [-4.901, 1.773, 15.925], [-4.918, -5.525, 16.005], [-1.914, -3.986, 16.078], [-4.002, -3.611, 16.578], [-6.985, -5.099, 16.474], [-0.898, -2.176, 16.618], [-7.057, -1.44, 16.751], [-3.937, -7.259, 16.876], [-3.956, -0.042, 16.764], [-4.978, -1.827, 17.341], [-7.984, -3.299, 17.352], [-1.874, -0.374, 17.35], [-6.092, 0.449, 18.051], [-3.02, -5.339, 18.066], [-3.058, 1.893, 18.078], [-5.659, -4.133, 18.334], [-5.594, 3.146, 18.313], [-2.602, -2.647, 18.354], [-6.816, -1.81, 19.017], [-3.719, -7.629, 19.063], [-3.744, -0.367, 19.024], [-4.732, -2.203, 19.588], [-7.784, -3.653, 19.589], [-1.629, -0.752, 19.576], [-1.626, -4.364, 19.835], [-4.708, -5.837, 19.855], [-4.738, 1.425, 19.855], [-3.727, -4.0, 20.376], [-6.812, -5.454, 20.407], [-6.817, 1.822, 20.417], [-5.667, -0.499, 21.1], [-2.508, -6.275, 21.106], [-2.6, 0.961, 21.065], [-6.13, -3.176, 21.36], [-6.097, 4.066, 21.365], [-3.021, -1.71, 21.357], [-1.834, -4.019, 22.077], [-4.954, -5.45, 22.096], [-4.974, 1.803, 22.107], [-3.938, -3.625, 22.571], [-7.036, -5.111, 22.656], [-0.899, -2.173, 22.691], [-6.983, -1.455, 22.965], [-3.972, -7.263, 22.793], [-4.011, -0.001, 22.849]]}, "structure_relaxed_in_r2scan": {"lattice_angstrom": [[-6.157, 4.354, 0.0], [-3.079, -8.707, 0.0], [-0.053, -4.996, 37.979]], "species": ["Co", "Co", "Co", "V", "V", "V", "V", "V", "V", "Co", "Co", "Si", "Co", "Si", "Si", "Co", "Co", "Si", "Si", "Co", "C", "Si", "C", "Si", "Si", "C", "C", "C", "Si", "Si", "Si", "C", "Si", "C", "Si", "C", "Si", "Si", "C", "C", "C", "Si", "C", "Si", "C", "C", "C", "Si", "Si", "Si", "C", "Si", "Si", "C", "Si", "C", "Si", "C", "Si", "C", "Si", "C", "Si", "C", "Si", "C", "Si", "C", "Si", "C", "Si", "C", "Si", "C", "Si", "C", "Si", "C", "Si", "C", "Si", "C", "Si", "C", "Si", "C", "Si", "C", "Si", "C", "Si", "C", "Si", "C", "Si", "C", "Si", "C", "Si", "C", "Si", "C", "Si", "C", "Si", "C", "Si", "C", "Si", "C", "Si", "C", "Si", "C", "Si", "C", "Si", "C", "Si", "C", "Si", "C", "Si", "C", "Si", "C", "Si", "C", "Si", "C", "Si", "C", "Si", "Si", "Si", "C", "Si", "C", "C", "C", "Si", "C", "C", "Si", "Si", "Si", "Si", "C", "C", "C", "C", "Si", "Si", "C", "C", "Si", "C", "Si", "C", "Si", "C", "Si", "C", "Si", "Si", "C", "Si", "C", "C", "Si", "Si", "C", "Si", "C", "Co", "Si", "Si", "Co", "Si", "Si", "Co", "Si", "Co", "Co", "V", "V", "V", "V", "V", "V", "Co", "Co", "Co", "Si", "Si", "Si", "Si", "Si", "Si", "Co", "Co", "Co", "V", "V", "V", "V", "V", "V", "Co", "Co", "Co", "Si", "Si", "Si", "Si", "Si", "Si", "Co", "Co", "Co", "V", "V", "V", "V", "V", "V", "Co", "Co", "Co", "Si", "Si", "Si", "Si", "Si", "Si"], "cartesian_positions_angstrom": [[-4.951, -4.077, -14.624], [-4.862, 3.147, -14.503], [-1.794, -2.603, -14.536], [-2.918, -0.352, -13.948], [-3.026, -7.568, -13.741], [-6.065, -1.958, -13.752], [-5.682, 1.137, -13.608], [-5.694, -6.404, -13.484], [-2.466, -4.823, -13.393], [-3.586, -2.486, -12.971], [-6.964, -4.134, -12.943], [-4.728, -4.257, -12.475], [-6.265, 3.358, -12.416], [-1.516, -2.763, -11.952], [-1.675, 0.517, -11.908], [-6.517, -0.595, -12.098], [-3.994, -0.035, -11.913], [-7.921, -2.366, -11.67], [-4.513, 2.272, -11.631], [-4.023, -6.085, -11.557], [-6.014, -5.343, -11.537], [-4.896, -2.001, -11.319], [-1.633, -3.312, -10.079], [-6.135, 4.275, -10.103], [-3.198, -4.43, -10.059], [-4.556, -7.63, -10.003], [-4.613, 1.151, -10.036], [-7.727, -3.294, -9.994], [-6.186, -4.336, -9.956], [-3.078, 0.079, -9.89], [-6.177, 0.046, -9.999], [-4.703, -3.211, -9.904], [-1.564, -2.203, -8.525], [-6.169, 3.22, -8.519], [-4.605, -6.518, -8.492], [-3.087, -1.091, -8.453], [-7.725, -2.169, -8.482], [-4.61, 2.189, -8.458], [-3.094, -5.43, -8.444], [-6.157, -5.447, -8.452], [-6.173, -1.063, -8.465], [-4.646, -2.152, -8.404], [-1.553, -3.255, -6.945], [-3.087, -8.716, -6.964], [-4.62, -7.619, -6.944], [-7.704, -3.266, -6.94], [-4.62, 1.085, -6.932], [-3.085, -4.346, -6.921], [-3.074, 0.008, -6.912], [-6.161, -4.349, -6.917], [-4.625, -3.257, -6.896], [-6.174, 0.015, -6.925], [-4.624, -2.17, -5.373], [-6.159, -5.444, -5.386], [-4.621, 2.179, -5.389], [-6.165, -1.085, -5.389], [-1.543, -2.174, -5.396], [-3.081, -5.441, -5.384], [-4.616, -6.532, -5.393], [-3.082, -1.086, -5.383], [-7.704, -2.18, -5.393], [-6.16, 3.268, -5.404], [-3.079, 0.0, -3.848], [-4.618, -3.265, -3.848], [-6.157, -4.354, -3.848], [-4.618, 1.088, -3.848], [0.0, 0.0, -3.848], [-1.539, -3.265, -3.848], [-3.079, -4.354, -3.848], [-1.539, 1.088, -3.848], [-6.157, 0.0, -3.848], [-7.696, -3.265, -3.848], [-4.618, -6.531, -2.309], [-3.079, -1.088, -2.309], [-4.618, -2.177, -2.309], [-6.157, -5.442, -2.309], [-7.696, -2.177, -2.309], [-6.157, 3.265, -2.309], [-1.539, -2.177, -2.309], [-3.079, -5.442, -2.309], [-4.618, 2.177, -2.309], [-6.157, -1.088, -2.309], [-3.079, -4.354, -0.77], [-1.539, 1.088, -0.77], [-3.079, 0.0, -0.77], [-4.618, -3.265, -0.77], [-6.157, 0.0, -0.77], [-7.696, -3.265, -0.77], [0.0, 0.0, -0.77], [-1.539, -3.265, -0.77], [-6.157, -4.354, -0.77], [-4.618, 1.088, -0.77], [-1.539, -2.177, 0.77], [-3.079, -5.442, 0.77], [-4.618, -6.531, 0.77], [-3.079, -1.088, 0.77], [-4.618, 2.177, 0.77], [-6.157, -1.088, 0.77], [-7.696, -2.177, 0.77], [-6.157, 3.265, 0.77], [-4.618, -2.177, 0.77], [-6.157, -5.442, 0.77], [0.0, 0.0, 2.309], [-1.539, -3.265, 2.309], [-3.079, -4.354, 2.309], [-1.539, 1.088, 2.309], [-6.157, -4.354, 2.309], [-4.618, 1.088, 2.309], [-6.157, 0.0, 2.309], [-7.696, -3.265, 2.309], [-3.079, 0.0, 2.309], [-4.618, -3.265, 2.309], [-7.696, -2.177, 3.848], [-6.157, 3.265, 3.848], [-1.539, -2.177, 3.848], [-3.079, -5.442, 3.848], [-4.618, -2.177, 3.848], [-6.157, -5.442, 3.848], [-4.618, 2.177, 3.848], [-6.157, -1.088, 3.848], [-4.618, -6.531, 3.848], [-3.079, -1.088, 3.848], [-6.157, -0.003, 5.386], [-7.693, -3.27, 5.391], [0.003, -0.001, 5.385], [-1.54, -3.268, 5.378], [-3.082, -0.001, 5.388], [-4.618, -3.27, 5.39], [-6.156, -4.361, 5.397], [-4.619, 1.089, 5.398], [-3.078, -4.358, 5.384], [-1.54, 1.085, 5.392], [-1.542, -2.178, 6.906], [-4.614, -6.539, 6.934], [-4.623, -2.186, 6.93], [-3.076, -5.453, 6.921], [-7.69, -2.186, 6.933], [-6.157, -1.092, 6.923], [-6.156, 3.26, 6.922], [-3.084, -1.092, 6.93], [-4.617, 2.173, 6.946], [-6.154, -5.451, 6.952], [-1.541, -3.27, 8.425], [-3.08, -4.361, 8.448], [-9.219, -4.365, 8.455], [-6.158, -0.003, 8.46], [-3.087, 0.004, 8.467], [-4.612, -7.64, 8.48], [-4.62, -3.275, 8.475], [-7.691, -3.277, 8.485], [-4.622, 1.085, 8.498], [-6.16, -4.374, 8.508], [-1.555, -2.174, 9.935], [-3.08, -5.468, 9.976], [-6.165, -1.084, 9.982], [-4.611, -6.536, 10.004], [-3.08, -1.078, 10.009], [-4.64, -2.177, 10.012], [-6.146, 3.229, 10.0], [-7.679, -2.173, 10.028], [-6.16, -5.497, 10.068], [-4.614, 2.113, 10.095], [-1.623, -3.245, 11.422], [-3.064, -8.637, 11.411], [-3.109, -4.36, 11.47], [-4.639, -3.289, 11.52], [-3.034, 0.003, 11.575], [-7.632, -3.285, 11.536], [-4.603, -7.554, 11.592], [-6.26, -0.097, 11.608], [-6.13, -4.433, 11.654], [-4.656, 0.968, 11.689], [-1.975, -2.004, 12.786], [-2.931, -5.354, 13.048], [-7.066, -1.704, 13.081], [-4.533, -6.403, 13.184], [-4.814, -2.347, 13.206], [-1.068, -0.046, 13.318], [-4.695, 1.725, 13.486], [-7.857, -3.785, 13.445], [-6.307, -5.32, 13.916], [-1.656, -4.218, 13.947], [-3.904, -4.095, 14.407], [-6.762, 1.982, 14.418], [-5.605, -0.461, 14.921], [-2.637, -6.326, 14.984], [-2.623, 1.165, 15.153], [-3.13, -1.649, 15.058], [-6.116, -3.132, 15.254], [-6.084, 4.079, 15.41], [-4.944, 1.82, 15.967], [-4.902, -5.482, 15.992], [-1.926, -3.964, 16.071], [-4.005, -3.558, 16.569], [-6.971, -5.082, 16.482], [-0.946, -2.14, 16.608], [-7.054, -1.407, 16.74], [-3.922, -7.233, 16.855], [-3.961, -0.015, 16.768], [-4.985, -1.792, 17.352], [-7.978, -3.268, 17.344], [-1.868, -0.328, 17.36], [-6.093, 0.484, 18.063], [-3.01, -5.306, 18.065], [-3.036, 1.921, 18.086], [-5.66, -4.089, 18.334], [-5.614, 3.184, 18.311], [-2.617, -2.608, 18.368], [-6.83, -1.77, 19.016], [-3.717, -7.592, 19.055], [-3.746, -0.333, 19.032], [-4.743, -2.163, 19.599], [-7.783, -3.617, 19.594], [-1.632, -0.708, 19.59], [-1.639, -4.325, 19.843], [-4.709, -5.796, 19.856], [-4.739, 1.472, 19.857], [-3.733, -3.965, 20.4], [-6.809, -5.416, 20.426], [-6.823, 1.856, 20.43], [-5.687, -0.457, 21.098], [-2.526, -6.245, 21.116], [-2.604, 1.005, 21.072], [-6.118, -3.159, 21.371], [-6.075, 4.093, 21.377], [-2.998, -1.701, 21.362], [-1.839, -3.992, 22.095], [-4.947, -5.421, 22.108], [-4.969, 1.835, 22.106], [-3.939, -3.604, 22.609], [-7.026, -5.1, 22.705], [-0.882, -2.154, 22.724], [-6.969, -1.435, 22.956], [-3.981, -7.242, 22.811], [-4.035, 0.01, 22.818]]}}], "notes_on_the_results": {"notes": ["the search could add or remove atoms at the chemical potentials given, as if from a reservoir, and the interface energy includes what that gained; had the two crystals been their only source, with pure elements left over, the same cells would give 3.51 J/m², or less if those elements reacted in turn"]}, "run_times": ["structure search with the learned potential PET-MAD (235 atoms): 1,095 s on 16 vCPUs (AMD EPYC).", "r²SCAN relaxation in our DFT code (235 atoms): 483 s on 16 vCPUs (Intel Xeon).", "r²SCAN single point in our DFT code (235 atoms): 3,814 s on 16 vCPUs (Intel Xeon)."]}